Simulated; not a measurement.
{"material": "amorphous Ga₇₈Zn₂₂ oxide", "family": "amorphous oxide semiconductors", "design": {"base": "Ga", "second": "Zn", "second_percent": 22, "third": null, "third_percent": 0, "fourth": null, "fourth_percent": 0}, "nominal_atomic_percent": {"Ga": 32.64, "O": 58.16, "Zn": 9.21}, "method": "One cell of this glass, which learned potentials quenched from the melt and DFT then relaxed. One cell's values scatter about the glass's. Springs kept the hot anions from pairing. So fast a quench leaves more disorder than a real glass has, and the composition may really crystallise or unmix. VASP then calculated the cells in r²SCAN+rVV10 at one k-point, without spin. A cell counts as relaxed if no force is over 0.15 eV/Å. A learned potential proposes how the ions follow a strain or a field, and directions in which it slides are pinned. That can leave one cell's modulus a fifth too high. The moduli are Voigt's averages, an upper bound. Neighbours are counted within 1.32 times the cation's usual distance to its three nearest anions, and their means are over the cations. The mean bond length averages each kind of bond's median. The formation energy is from the elements' crystals and molecules, whose runs had their own cutoff and k-meshes, with no correction. The electrons' responses are plain r²SCAN's. The spectrum is of independent electrons on a finer mesh, with the empty bands raised by HSE06's shift. Tauc's line is fitted where α is 30,000 to 200,000 per cm, and no gap is given where it ends well below the cells' lowest transitions. The index is at 633 nm, from ε∞ in a finite field, with that spectrum's dispersion.", "check_against_measurements": {"summary": "Against measurements on dense films and bulk glasses of oxides and oxynitrides, this method's mean error, and its root-mean-square error in a change, were: density 1% low and 5% (45 cases); Young's modulus 18% low and 21% (29 cases); index 1% high and 3% (34 cases); dielectric constant κ 3% low and 37% (76 cases); Tauc gap 13% low and 23% (31 cases, and 1 with no value). Over amorphous materials of all sorts, they were 1% high and 2% for 50 bond lengths, and 1% high and 13% for 53 coordination numbers. No formation energy or thermal conductivity was compared.", "properties": {"density": {"bar": "met", "least_change_taken_as_resolved": "12%"}, "Young's modulus": {"bar": "missed, with an error in a change of 21% (23% among films), against a bar of 11% and 64% for predicting no change", "least_change_taken_as_resolved": "26%"}, "refractive index": {"bar": "missed, with an error in a change of 4.1% among films, against a bar of 3.5% and 19% for predicting no change", "least_change_taken_as_resolved": "7%"}, "dielectric constant κ": {"bar": "missed, with an error in a change of 37% (45% among films), against a bar of 15% and 90% for predicting no change", "least_change_taken_as_resolved": "57%"}, "mean bond length": {"bar": "missed, with an error in a change of 2.7% among films, against a bar of 2% and 22% for predicting no change", "least_change_taken_as_resolved": "4%"}, "mean coordination number": {"bar": "missed, with an error in a change of 13% (15% among films), against a bar of 10% and 69% for predicting no change", "least_change_taken_as_resolved": "17%"}}}, "atoms_in_the_cell": {"Ga": 32, "O": 57, "Zn": 9}, "density_g_per_cm3": 5.228, "youngs_modulus_gpa": 109.129, "mean_coordination": 4.439, "mean_bond_length_angstrom": 1.904, "formation_energy_ev_per_atom": -1.921, "bulk_modulus_gpa": 94.386, "shear_modulus_gpa": 41.738, "failures": [], "structure_from_the_learned_potential": {"cubic_cell_side_angstrom": 10.615, "positions_angstrom": {"Ga": [[7.443, 6.358, 6.12], [2.995, 4.498, 2.2], [3.205, 2.792, 4.512], [1.441, 3.608, 7.499], [6.964, 9.018, 0.368], [9.247, 9.129, 2.407], [0.874, 9.971, 0.912], [1.895, 6.957, 9.156], [3.819, 7.085, 4.076], [4.447, 10.143, 0.447], [5.471, 1.956, 2.164], [6.187, 4.349, 4.248], [8.609, 1.52, 0.974], [6.276, 5.57, 8.724], [7.83, 1.558, 4.089], [6.541, 7.526, 3.168], [6.719, 3.031, 6.761], [8.522, 6.42, 0.405], [9.034, 8.067, 8.346], [6.963, 9.376, 6.061], [4.075, 5.122, 6.717], [6.036, 4.624, 1.151], [8.769, 3.086, 8.644], [9.927, 2.86, 5.785], [2.954, 10.29, 2.979], [1.904, 0.64, 6.032], [0.953, 8.518, 4.722], [0.167, 6.227, 6.971], [8.687, 5.168, 3.157], [0.224, 3.932, 0.134], [3.845, 7.48, 1.082], [6.046, 1.685, 9.773]], "O": [[2.624, 3.016, 8.75], [8.259, 8.014, 10.06], [8.003, 5.069, 4.877], [0.833, 6.857, 5.397], [7.271, 1.48, 2.342], [2.546, 6.053, 3.13], [10.444, 5.307, 2.874], [3.807, 6.757, 5.906], [6.468, 0.106, 0.085], [8.975, 6.542, 7.244], [4.502, 3.305, 3.195], [10.51, 3.44, 8.971], [4.743, 8.037, 2.709], [2.76, 0.313, 7.563], [2.987, 3.79, 6.053], [1.583, 5.527, 8.017], [4.357, 5.388, 1.091], [7.93, 2.154, 9.986], [7.094, 7.838, 4.982], [7.826, 0.025, 5.028], [9.516, 10.591, 1.266], [1.372, 0.454, 2.371], [8.566, 2.362, 6.913], [0.775, 9.793, 6.141], [0.07, 8.352, 1.486], [8.419, 9.385, 7.27], [4.482, 0.439, 2.162], [8.048, 6.631, 2.196], [0.288, 7.837, 8.426], [5.207, 8.395, 0.086], [3.018, 0.968, 4.61], [6.537, 2.571, 4.908], [7.165, 4.139, 2.532], [6.943, 5.576, 10.468], [1.839, 3.446, 3.449], [9.975, 2.765, 1.262], [2.634, 8.79, 4.073], [5.506, 5.976, 3.721], [9.565, 2.242, 4.111], [1.093, 10.551, 9.817], [0.813, 2.033, 6.499], [3.048, 8.188, 8.505], [7.411, 4.247, 8.126], [2.004, 3.966, 0.704], [4.459, 5.236, 8.574], [10.134, 5.67, 0.122], [9.921, 9.034, 4.091], [2.892, 9.278, 1.182], [5.765, 4.603, 6.138], [5.462, 2.91, 0.531], [0.17, 4.447, 6.151], [7.39, 8.984, 2.191], [5.847, 1.912, 7.935], [2.274, 6.731, 0.307], [6.385, 6.99, 7.571], [4.239, 0.781, 9.754], [5.319, 9.59, 6.702]], "Zn": [[4.637, 0.433, 7.686], [1.56, 9.46, 8.227], [0.496, 2.149, 2.732], [0.742, 6.551, 1.605], [9.52, 10.087, 5.769], [1.065, 5.181, 4.363], [2.344, 1.282, 9.355], [4.527, 7.95, 7.324], [3.363, 4.344, 9.927]]}}, "structure_relaxed_by_dft": {"cubic_cell_side_angstrom": 10.583, "positions_angstrom": {"Ga": [[7.376, 6.286, 6.116], [2.997, 4.468, 2.208], [3.213, 2.767, 4.511], [1.449, 3.594, 7.478], [6.937, 8.987, 0.36], [9.203, 9.099, 2.406], [0.855, 9.937, 0.913], [1.88, 6.925, 9.139], [3.803, 7.078, 4.066], [4.423, 10.099, 0.432], [5.441, 1.959, 2.136], [6.176, 4.333, 4.222], [8.568, 1.515, 0.962], [6.276, 5.591, 8.732], [7.777, 1.553, 4.074], [6.527, 7.494, 3.157], [6.704, 3.051, 6.741], [8.547, 6.422, 0.425], [8.984, 8.04, 8.311], [6.93, 9.328, 6.037], [4.06, 5.138, 6.725], [6.03, 4.628, 1.153], [8.761, 3.077, 8.613], [9.885, 2.865, 5.751], [2.952, 10.252, 2.974], [1.894, 0.627, 6.006], [0.942, 8.492, 4.709], [0.164, 6.215, 6.952], [8.689, 5.095, 3.141], [0.252, 3.911, 0.13], [3.832, 7.44, 1.074], [6.014, 1.688, 9.724]], "O": [[2.652, 3.009, 8.721], [8.255, 8.003, 10.039], [7.999, 5.002, 4.863], [0.83, 6.831, 5.372], [7.232, 1.465, 2.324], [2.534, 6.035, 3.119], [10.444, 5.25, 2.856], [3.807, 6.764, 5.898], [6.454, 0.114, 0.079], [8.928, 6.516, 7.21], [4.483, 3.305, 3.171], [10.515, 3.415, 8.926], [4.729, 8.029, 2.694], [2.741, 0.318, 7.548], [3.01, 3.783, 6.039], [1.621, 5.51, 7.965], [4.344, 5.379, 1.077], [7.895, 2.161, 9.945], [7.068, 7.78, 4.971], [7.788, 0.018, 5.002], [9.478, 10.551, 1.251], [1.355, 0.449, 2.386], [8.531, 2.35, 6.885], [0.761, 9.75, 6.144], [0.053, 8.304, 1.484], [8.376, 9.383, 7.262], [4.457, 0.441, 2.14], [8.052, 6.597, 2.218], [0.279, 7.793, 8.39], [5.187, 8.351, 0.062], [3.046, 0.94, 4.601], [6.463, 2.557, 4.9], [7.155, 4.098, 2.515], [6.952, 5.586, 10.461], [1.833, 3.421, 3.469], [9.93, 2.766, 1.255], [2.632, 8.759, 4.07], [5.476, 5.942, 3.675], [9.506, 2.262, 4.074], [1.048, 10.536, 9.783], [0.813, 2.034, 6.449], [3.032, 8.177, 8.513], [7.406, 4.261, 8.109], [2.024, 3.894, 0.716], [4.462, 5.232, 8.573], [10.142, 5.651, 0.092], [9.886, 9.035, 4.086], [2.859, 9.241, 1.168], [5.788, 4.671, 6.126], [5.426, 2.926, 0.507], [0.165, 4.442, 6.136], [7.351, 8.956, 2.186], [5.802, 1.938, 7.892], [2.262, 6.689, 0.319], [6.372, 7.024, 7.588], [4.221, 0.78, 9.715], [5.271, 9.576, 6.642]], "Zn": [[4.613, 0.45, 7.642], [1.537, 9.435, 8.205], [0.489, 2.149, 2.72], [0.764, 6.525, 1.631], [9.48, 10.077, 5.767], [1.077, 5.147, 4.369], [2.324, 1.284, 9.331], [4.512, 7.95, 7.343], [3.408, 4.294, 9.927]]}}, "run_times": ["melt and quench on the learned potential PET-MAD-S 1.6 (with VASP's single points, to correct its pressure), 6 runs (98 atoms): 2,209 to 4,797 s each on 16 vCPUs (AMD EPYC, Intel Xeon).", "r²SCAN+rVV10 relaxation in VASP, 6 runs (98 atoms): 593 to 2,502 s each on 16 vCPUs (AMD EPYC, Intel Xeon).", "r²SCAN response to a field in VASP, 4 runs (98 atoms): 1,308 to 2,174 s each on 16 vCPUs (Intel Xeon).", "r²SCAN response to a field in VASP (again, by damped steps, as the Born charges had missed their sum rule) (98 atoms): 4,271 s on 16 vCPUs (AMD EPYC).", "r²SCAN+rVV10 force constants in VASP, 4 runs (98 atoms): 1,142 to 1,398 s each on 16 vCPUs (AMD EPYC, Intel Xeon).", "r²SCAN+rVV10 elastic constants in VASP, 6 runs (98 atoms): 1,783 to 3,268 s each on 16 vCPUs (AMD EPYC, Intel Xeon).", "HSE06 levels in VASP, 4 runs (98 atoms): 398 to 464 s each on 16 vCPUs (AMD EPYC, Intel Xeon).", "r²SCAN optical spectrum in VASP, 4 runs (98 atoms): 1,071 to 2,852 s each on 16 vCPUs (AMD EPYC, Intel Xeon)."]}